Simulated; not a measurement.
{"formula": "Mn2Au6In", "space_group": "C2/m", "property": "Mössbauer parameters", "of": {"nucleus": "197Au"}, "method": {"name": "r²SCAN", "program": "dft", "known_error": "Those of linear gold(I) were 11 to 38% too small, and those of square-planar gold(III) up to 1.9 mm/s off, most of all where the measured one is near zero. These runs use the DFT code's usual PAW data, as the ground state did."}, "notes": ["The hyperfine field rests on the calculated magnetic order, leaves out its orbital and dipolar parts, which can be as large, and isn't given as a value. It has hardly been tested at this nucleus, and may be several times off.", "Spin–orbit coupling is left out, which can move the gradients at and beside Au and In. In our tests it moved some heavy elements' by next to nothing, and Bi's in Bi₂Se₃ by over half.", "The gradients are those of the magnetic state, whose order, uneven filling of the orbitals or slight distortion can give a site a gradient or an asymmetry that the structure's symmetry forbids.", "The remaining notes are on the crystal's structure and ground state.", "r²SCAN can give a metal moments that are too large, or that the real one lacks, and can choose the wrong order."], "caution": "The crystal's structure or ground state is in some doubt; see the notes after the results.", "structure": {"cell": {"a": 4.894, "b": 14.832, "c": 4.983, "beta": 118.77}, "sites": [["Mn", "4g", 0, 0.1665, 0], ["Au", "4i", 0.3279, 0, 0.1673], ["Au", "8j", 0.1613, 0.3289, 0.3233], ["In", "2c", 0, 0, 0.5]], "relaxed_in": "r²SCAN", "starting_structure": "a calculated one from the Alexandria database"}, "values": {"sites": {"Au1": {"isomer_shift_mm_per_s": null, "quadrupole_splitting_mm_per_s": -1.21, "Vzz_1e21_V_per_m2": -11.4, "asymmetry": 0.05, "Vzz_axis": "along its bonds to Au and In", "contact_hyperfine_field_T": null}, "Au2": {"isomer_shift_mm_per_s": null, "quadrupole_splitting_mm_per_s": -1.13, "Vzz_1e21_V_per_m2": -10.2, "asymmetry": 0.51, "Vzz_axis": "at 73° to its shortest bond (to Mn)", "contact_hyperfine_field_T": null}}}, "ground_state": {"method": "r²SCAN", "program": "dft", "energy_above_hull_meV_per_atom": 42, "magnetic_order": "ferromagnetic", "kind_of_order_is_decided_in_this_method": false}, "notes_on_the_results": {"notes": ["The parameters are for atoms at rest. Velocities are for the γ ray of 77.3 keV. The splitting has the sign of eQVzz, for the ground level's tabulated quadrupole moment Q of +547 mb (Stone, IAEA, INDC(NDS)-0833, 2021). A site's number counts its element's sites in the structure's order.", "At Au1 the isomer shift comes out as +1.44 mm/s.", "At Au1 the calculation gives a contact hyperfine field of −72.4 T, counted as positive along the crystal's net spin moment.", "At Au2 the isomer shift comes out as +1.78 mm/s.", "At Au2 the calculation gives a contact hyperfine field of −162.4 T, counted as positive along the crystal's net spin moment.", "By Löwdin's projections in the DFT code, Au1's d orbitals hold 9.71 electrons, and dxy + dx²−y² − (dxz + dyz)/2 − dz² is +0.02, with z along the axis of Vzz; Au2's d orbitals hold 9.73 electrons, and dxy + dx²−y² − (dxz + dyz)/2 − dz² is 0.00, with z along the axis of Vzz. These counts move charge from anions to cations, so they compare only between sites with like neighbours, and to about 0.03 electron. A positive imbalance makes Vzz more positive, but uneven p orbitals, which aren't counted, often outweigh it.", "The isomer shift is against a source in Pt, from the density at the nucleus by a straight line that is fitted to the measured shifts of 12 sites. It misses those by nearly a fifth of their range, so the shift isn't given as a value.", "The remaining notes are on the crystal's structure and ground state.", "The magnetic order is undecided, since the lowest states are too close to rank with confidence."]}, "run_times": {"this_property": ["r²SCAN single point with electric field gradients (9 atoms, 3,072 k-points, spin-polarised): 3.2 min on 16 vCPUs (Intel Xeon).", "r²SCAN single point with electric field gradients on a coarser k-mesh as a check (9 atoms, 1,404 k-points, spin-polarised): 52 s on 16 vCPUs (Intel Xeon).", "r²SCAN single point (9 atoms, 600 k-points, spin-polarised): 66 s on 16 vCPUs (AMD EPYC).", "Together these used 82 vCPU-minutes."]}}